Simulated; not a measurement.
{"material": "Hf0.5Zr0.5O2 with Sb on 18.8% of the cation sites and compensating vacancies on 4.69% of the O sites, stress-free", "series": ["Hf0.5Zr0.5O2 with 6 X on cation sites and 3 anion vacancies, in a cell of 32 formula units, stress-free: the element X changes", "Hf0.5Zr0.5O2 with 2n Sb on cation sites and n anion vacancies, in a cell of 32 formula units, stress-free: the number n changes", "Fluorite oxides with 6 Sb on cation sites and 3 anion vacancies, in a cell of 32 formula units, stress-free: the host changes"], "method": "Plane-wave PAW DFT in our DFT code, with static nuclei, in a neutral periodic cell of 32 formula units, Hf13Zr13Sb6O61. Structures were searched with the learned potential PET-MAD, which also proposed the steps, and relaxed on r²SCAN+rVV10's forces at the k-point (¼, ¼, ¼). Values in r²SCAN, PBEsol and LDA are each relaxed again in that functional, on its own lattice, and HSE06's are single points on the r²SCAN+rVV10 structures. Energies, gaps and charges are taken on four k-points that include Γ, after a search for lower electronic states, which also tries spin in the main method, and in the others if the gap is narrow. A gap is between the last filled and the first empty level there, a defect's included. The smooth cutoff is centred at 570 eV, or 510 eV in HSE06. The cell's edges are free and its angles held. The polar phase's long axis is a, its polar and spacer layers alternate along b, and its polar axis is c. Space groups are those of the pure oxides. The starting state was tested for a plateau by relaxing its atoms further, towards 0.001 eV/Å, and then its cell if they moved, and any fall of over 0.5 meV per formula unit was kept. The reversed states and any minimum on a route weren't tested so. The cations are in one fixed quasi-random arrangement. Coordinations are Hoppe's effective ones, with their weighted bond lengths. The dopants' and vacancies' sites aren't searched again in the reversed state, so it can differ in energy. Uniform reversal is a climbing elastic band on which the rows of anions along c are held in step, as is the ions' net shift along a and b. The atoms are otherwise free. A barrier is its top over the starting state. That top wasn't tested for a second unstable direction, so a lower way may lie beside it. The polarisation is half the charge that a reversal moves along c, by Berry phases. Those phases, and the images' and the reversed state's energies, are at (¼, ¼, ¼). The steepest slope is the field along c at which the band's own path would run downhill throughout. Nothing is relaxed in a field, so it only estimates the intrinsic coercive field. Real films switch by nuclei and moving walls, at lower fields. The free path holds no atoms, and its barrier depends on the cell's size. It was searched with PET-MAD, on which its way between the saddles rests. The other methods have only the saddle that is highest in the main one.", "known_errors": ["The checks against measurements give mean differences, for r²SCAN+rVV10 unless another method is named. Our marks were set beforehand. A value's is in brackets, and changes between compositions or stresses have to be within 50% of their size, with 80% going the right way.", "The polarisation by the tetragonal route, against spontaneous ones inferred from Y-doped HfO2 films: 12% off on 3 values (mark 20%). This met our marks.", "That polarisation, against √3 times the remanent one of (111) HfO2 films with Ce, Y or Zr: 2.1 times as large on 5 values (mark 20%); the changes are 46% off; 2 of 2 go the right way. This missed our marks. A remanent value counts only the part of a film that is polar and switches.", "The steepest slope of a uniform reversal's energy against its polarisation, on the route where it's least, against the coercive fields along c of (111) HfO2 films with Ce, Y or Zr: 7.7 times as large on 5 values (mark 50%). This missed our marks. Films switch by nuclei and moving walls.", "Barriers have no measured values. Other dopants weren't checked, nor the effects of vacancies or strain.", "VASP's r²SCAN+rVV10 differs by 4% on 22 barriers (of 74 meV per formula unit on average).", "In undoped crystals, on 24 barriers (of 106 meV per formula unit on average), the differences from the RPA are 5% for r²SCAN+rVV10, 7% for r²SCAN, 5% for PBEsol, 9% for LDA and 12% for HSE06.", "The free path is searched twice, the second time harder, and the lower sound one is kept. ", "Our DFT code warns that the Berry phases' mesh is coarse, but 2×2×4 k-points changed 15 polarisations by 0.3% at most.", "Another quasi-random arrangement of the dopants changed 48 uniform barriers by 11% on average, and 37 meV per formula unit at most."], "starting_state": {"r²SCAN+rVV10": {"a_b_c_A": [5.325, 5.084, 5.121], "volume_per_cation_site_A3": 34.66, "by_element": {"Sb": {"coordination": 4.3, "bond_A": 2.119, "bader_charge_e": 1.99}, "Hf": {"coordination": 6.5, "bond_A": 2.125, "bader_charge_e": 2.73}, "Zr": {"coordination": 6.3, "bond_A": 2.132, "bader_charge_e": 2.68}, "O": {"coordination": 3.2, "bond_A": 2.128, "bader_charge_e": -1.35}}, "mean_anion_shifts_from_fluorite_A": {"tetragonal_along_a": 0.369, "polar_along_c": 0.238, "antipolar_along_c": 0.289}}, "gap_eV": {"r²SCAN+rVV10": 2.75, "HSE06": 3.44}}, "uniform_reversal": {"by the tetragonal structure": {"motion": "The threefold oxygens go back through their fluorite sites, and the same layers end polar.", "no_band_to_a_reversed_state": "In r²SCAN+rVV10 the reversed state relaxed to a structure nearer to the tetragonal phase. It ended 0.38 Å rms from the pure tetragonal phase, with 5 atoms over 0.7 Å from its sites, and 20% of the way to the antipolar phase.", "r²SCAN+rVV10": {"tetragonal_minimum": "a distorted one, in which only 43% of the Hf and Zr that could have eight bonds keep them", "anions'_mean_travel_against_the_cations_A": 0.227, "effective_charge_of_an_anion_over_that_travel_e": -1.9, "images": {"charge_switched_uC_per_cm2": [0.0, 5.8, 13.4, 21.3, 29.3, 34.6, 37.9], "energy_meV_per_formula_unit": [0.0, 12.1, 35.4, 47.5, 37.8, 21.1, 11.8], "largest_force_left_eV_per_A": 0.06}}, "top": {"r²SCAN+rVV10": {"a_b_c_A": [5.299, 5.111, 5.128], "volume_per_cation_site_A3": 34.72, "by_element": {"Sb": {"coordination": 4.4, "bond_A": 2.144, "bader_charge_e": 2.0}, "Hf": {"coordination": 6.2, "bond_A": 2.119, "bader_charge_e": 2.73}, "Zr": {"coordination": 6.1, "bond_A": 2.123, "bader_charge_e": 2.68}, "O": {"coordination": 3.1, "bond_A": 2.126, "bader_charge_e": -1.35}}, "mean_anion_shifts_from_fluorite_A": {"tetragonal_along_a": 0.321, "polar_along_c": 0.106, "antipolar_along_c": 0.158}}, "gap_eV": {"r²SCAN+rVV10": 3.03, "HSE06": 3.74}}}, "with the layers changing roles": {"motion": "The spacer layers turn polar as the polar ones turn into spacers. Halfway is the Pbcn structure, or the tetragonal one where the antipolar shift vanishes.", "no_band_to_a_reversed_state": "In r²SCAN+rVV10 the reversed state relaxed to a structure nearer to the tetragonal phase. It ended 0.38 Å rms from the pure tetragonal phase, with 5 atoms over 0.7 Å from its sites, and 20% of the way to the antipolar phase."}, "across the cation planes": {"motion": "The threefold oxygens go on through a plane of cations, by the Pbcm structure. That moves charge the opposite way to the other two routes.", "barrier_meV_per_formula_unit": {"r²SCAN+rVV10": 167.2, "r²SCAN": 179.9, "PBEsol": 163.3, "LDA": 157.4, "HSE06": 197.5}, "polarisation_uC_per_cm2": {"r²SCAN+rVV10": 73.6, "r²SCAN": 74.8, "PBEsol": 72.6, "LDA": 72.4}, "steepest_slope_as_a_field_there_and_back_MV_per_cm": {"r²SCAN+rVV10": [15.4, 12.3], "r²SCAN": [16.4, 13.0], "PBEsol": [15.8, 12.9], "LDA": [15.9, 12.7]}, "reversed_state's_energy_meV_per_formula_unit": {"r²SCAN+rVV10": 58.9, "r²SCAN": 63.4, "PBEsol": 54.2, "LDA": 51.5}, "r²SCAN+rVV10": {"anions'_mean_travel_against_the_cations_A": 0.768, "effective_charge_of_an_anion_over_that_travel_e": -2.17, "images": {"charge_switched_uC_per_cm2": [0.0, 7.6, 20.5, 38.3, 58.1, 79.0, 95.6, 112.0, 126.9, 138.8, 147.1], "energy_meV_per_formula_unit": [0.0, 9.9, 47.1, 104.5, 152.8, 167.2, 157.4, 126.5, 87.7, 65.0, 58.9], "largest_force_left_eV_per_A": 0.05}}, "top": {"r²SCAN+rVV10": {"a_b_c_A": [5.335, 5.024, 5.044], "volume_per_cation_site_A3": 33.79, "by_element": {"Sb": {"coordination": 4.1, "bond_A": 2.112, "bader_charge_e": 1.97}, "Hf": {"coordination": 6.4, "bond_A": 2.131, "bader_charge_e": 2.72}, "Zr": {"coordination": 6.1, "bond_A": 2.126, "bader_charge_e": 2.66}, "O": {"coordination": 3.1, "bond_A": 2.119, "bader_charge_e": -1.34}}, "mean_anion_shifts_from_fluorite_A": {"tetragonal_along_a": 0.378, "polar_along_c": 0.645, "antipolar_along_c": 0.633}}, "gap_eV": {"r²SCAN+rVV10": 2.03, "HSE06": 2.7}}}}, "lowest_free_path_found": {"search": "PET-MAD relaxed 2 paths, towards 1 reversed state. The one that was kept, by its r²SCAN+rVV10 top, began as the route across the cation planes, taken by single rows of oxygen. It has 6 high summits in PET-MAD, of which r²SCAN+rVV10 refined 1.", "barrier_meV_per_formula_unit": {"r²SCAN+rVV10": 74.3, "r²SCAN": 80.1, "PBEsol": 70.2, "LDA": 68.3, "HSE06": 87.7}, "r²SCAN+rVV10": {"barrier_eV_per_cell": 2.38, "barrier_over_the_lowest_uniform_one": 0.44, "rows_of_oxygen_at_the_top": {"under a fifth of the way": 0, "on their way": 2, "over four fifths of the way": 6}}, "top": {"r²SCAN+rVV10": {"a_b_c_A": [5.303, 5.065, 5.099], "volume_per_cation_site_A3": 34.24, "by_element": {"Sb": {"coordination": 4.4, "bond_A": 2.13, "bader_charge_e": 1.99}, "Hf": {"coordination": 6.5, "bond_A": 2.128, "bader_charge_e": 2.72}, "Zr": {"coordination": 6.4, "bond_A": 2.136, "bader_charge_e": 2.68}, "O": {"coordination": 3.2, "bond_A": 2.13, "bader_charge_e": -1.35}}, "mean_anion_shifts_from_fluorite_A": {"tetragonal_along_a": 0.311, "polar_along_c": 0.914, "antipolar_along_c": 0.845}}, "gap_eV": {"r²SCAN+rVV10": 2.75, "HSE06": 3.48}}}, "changes": {"from": "Hf0.5Zr0.5O2, stress-free", "the barrier to uniform reversal across the cation planes, in meV per formula unit": {"r²SCAN+rVV10": 19.0, "r²SCAN": 18.1, "PBEsol": 10.9, "LDA": 9.1, "HSE06": 16.0, "methods_agree_on_the_sign": "yes"}, "the barrier on the lowest free path found, in meV per formula unit": {"methods_agree_on_the_sign": "yes"}, "the polarisation that reverses across the cation planes, in μC/cm²": {"r²SCAN+rVV10": 6.3, "r²SCAN": 6.3, "PBEsol": 5.6, "LDA": 5.7, "methods_agree_on_the_sign": "yes"}}, "r²SCAN+rVV10_structure_at_the_top_across_the_cation_planes": {"cell_A": [[10.669, 0.0, 0.0], [0.0, 10.047, 0.0], [0.0, 0.0, 10.087]], "fractional_positions": {"Sb": "0.0202 0.9896 0.9526; 0.2440 0.5235 0.2347; 0.4895 0.2553 0.2110; 0.5139 0.4888 0.5235; 0.4962 0.7385 0.7122; 0.7256 0.5226 0.2213", "Hf": "0.0103 0.0152 0.4682; 0.9790 0.2334 0.7280; 0.0169 0.5096 0.4687; 0.9888 0.7409 0.2163; 0.2620 0.2313 0.4958; 0.2630 0.7589 0.4744; 0.4807 0.2296 0.7207; 0.5137 0.5135 0.9723; 0.4813 0.7473 0.2305; 0.7319 0.0106 0.7364; 0.7591 0.2459 0.9573; 0.7643 0.2312 0.4895; 0.7663 0.7473 0.9717", "Zr": "0.9947 0.2405 0.2216; 0.0101 0.5147 0.9682; 0.9800 0.7405 0.7230; 0.2332 0.0223 0.2284; 0.2338 0.9991 0.7228; 0.2639 0.2373 0.9586; 0.2155 0.4946 0.7279; 0.2690 0.7278 0.9643; 0.5087 0.0064 0.9756; 0.5142 0.0187 0.4541; 0.7336 0.0184 0.2168; 0.7401 0.5086 0.7247; 0.7708 0.7463 0.4744", "O": "0.1455 0.1853 0.1121; 0.1268 0.1613 0.3555; 0.1162 0.1433 0.6018; 0.1247 0.1512 0.8452; 0.0260 0.4281 0.2535; 0.1964 0.4178 0.4927; 0.0453 0.4189 0.7208; 0.1873 0.4208 0.9395; 0.1338 0.6444 0.1002; 0.1316 0.6527 0.3479; 0.1373 0.6433 0.5954; 0.1203 0.6467 0.8439; 0.0576 0.9258 0.2607; 0.1886 0.9340 0.4871; 0.0500 0.9285 0.7467; 0.2058 0.9145 0.9411; 0.3650 0.0907 0.0894; 0.3621 0.1030 0.3545; 0.3779 0.0851 0.6001; 0.3760 0.0958 0.8425; 0.4506 0.3032 0.5011; 0.3025 0.3125 0.7093; 0.4380 0.3301 0.9532; 0.3793 0.6078 0.0993; 0.3688 0.6183 0.3529; 0.3673 0.5902 0.8426; 0.3060 0.8383 0.2395; 0.4486 0.8322 0.4612; 0.2996 0.8159 0.6947; 0.4442 0.8208 0.9937; 0.6132 0.1595 0.0924; 0.6317 0.1734 0.3432; 0.6240 0.1308 0.6000; 0.6201 0.1480 0.8461; 0.5487 0.4419 0.2000; 0.6877 0.4153 0.5184; 0.5530 0.4234 0.7338; 0.6901 0.4256 0.9805; 0.6318 0.6575 0.1007; 0.6373 0.6571 0.3444; 0.6554 0.6565 0.6043; 0.6254 0.6476 0.8530; 0.5548 0.9354 0.2234; 0.6976 0.9297 0.4416; 0.5570 0.9173 0.7517; 0.6986 0.9349 0.9793; 0.8451 0.1600 0.1148; 0.8760 0.1125 0.3480; 0.8710 0.0946 0.6013; 0.8704 0.0982 0.8493; 0.9316 0.3299 0.4871; 0.7990 0.3143 0.7344; 0.9408 0.3325 0.9588; 0.8782 0.6092 0.0983; 0.8920 0.6340 0.3557; 0.8861 0.5940 0.6008; 0.8711 0.5956 0.8486; 0.8233 0.8442 0.1923; 0.9449 0.8360 0.5168; 0.8028 0.8270 0.7452; 0.9542 0.8023 0.9549"}}, "run_times": ["tighter r²SCAN+rVV10 relaxations of the phases in our DFT code, 14 runs (93 atoms): 54 to 206 s each on 8 vCPUs (AMD EPYC, AMD EPYC 9755, Intel Xeon).", "one route's r²SCAN+rVV10 relaxations and elastic bands in our DFT code, with starts and steps from PET-MAD, 3 runs (93 atoms): 532 to 1,222 s each on 8 vCPUs (AMD EPYC, Intel Xeon).", "a search for paths with PET-MAD, and its r²SCAN+rVV10 saddles in our DFT code, 2 runs (93 atoms): 584 to 1,054 s each on 16 vCPUs (AMD EPYC, Intel Xeon).", "r²SCAN+rVV10 single points in our DFT code, with a search for lower electronic states and Bader charges (93 atoms): 1,347 s on 8 vCPUs (AMD EPYC).", "the phases, bands and saddle relaxed again in r²SCAN, in our DFT code, with steps from PET-MAD (93 atoms): 1,025 s on 8 vCPUs (Intel Xeon).", "tighter r²SCAN relaxations of the phases in our DFT code (93 atoms): 248 s on 8 vCPUs (Intel Xeon).", "r²SCAN single points in our DFT code, with a search for lower electronic states (93 atoms): 410 s on 8 vCPUs (AMD EPYC).", "the phases, bands and saddle relaxed again in PBEsol, in our DFT code, with steps from PET-MAD (93 atoms): 986 s on 8 vCPUs (Intel Xeon).", "tighter PBEsol relaxations of the phases in our DFT code (93 atoms): 188 s on 8 vCPUs (Intel Xeon).", "PBEsol single points in our DFT code, with a search for lower electronic states (93 atoms): 124 s on 8 vCPUs (AMD EPYC).", "the phases, bands and saddle relaxed again in LDA, in our DFT code, with steps from PET-MAD (93 atoms): 1,657 s on 8 vCPUs (Intel Xeon).", "tighter LDA relaxations of the phases in our DFT code (93 atoms): 246 s on 8 vCPUs (Intel Xeon).", "LDA single points in our DFT code, with a search for lower electronic states (93 atoms): 95 s on 8 vCPUs (AMD EPYC).", "HSE06 single points in our DFT code, with a search for lower electronic states (93 atoms): 2,796 s on 16 vCPUs (Intel Xeon).", "r²SCAN+rVV10 single points in our DFT code, with a search for lower electronic states and Berry phases (93 atoms): 1,420 s on 16 vCPUs (Intel Xeon).", "r²SCAN single points in our DFT code, with a search for lower electronic states and Berry phases (93 atoms): 859 s on 8 vCPUs (Intel Xeon).", "PBEsol single points in our DFT code, with a search for lower electronic states and Berry phases (93 atoms): 133 s on 8 vCPUs (AMD EPYC).", "LDA single points in our DFT code, with a search for lower electronic states and Berry phases (93 atoms): 162 s on 8 vCPUs (Intel Xeon).", "r²SCAN+rVV10 single points in our DFT code, with a search for lower electronic states, 2 runs (93 atoms): 178 to 528 s each on 16 vCPUs (Intel Xeon)."]}